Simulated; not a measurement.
{"material": "amorphous Ta₇₇Ge₁₃Bi₁₀ oxide", "family": "optical oxide films and glasses", "design": {"base": "Ta", "second": "Bi", "second_percent": 10, "third": "Ge", "third_percent": 13, "fourth": null, "fourth_percent": 0}, "nominal_atomic_percent": {"Bi": 3.0, "Ge": 3.9, "O": 70.01, "Ta": 23.09}, "method": "One cell of this glass, which learned potentials quenched from the melt and DFT then relaxed. One cell's values scatter about the glass's. Springs kept the hot anions from pairing. So fast a quench leaves more disorder than a real glass has, and the composition may really crystallise or unmix. VASP then calculated the cells in r²SCAN+rVV10 at one k-point, without spin. A cell counts as relaxed if no force is over 0.15 eV/Å. A learned potential proposes how the ions follow a strain or a field, and directions in which it slides are pinned. That can leave one cell's modulus a fifth too high. The moduli are Voigt's averages, an upper bound. Neighbours are counted within 1.32 times the cation's usual distance to its three nearest anions, and their means are over the cations. The mean bond length averages each kind of bond's median. The formation energy is from the elements' crystals and molecules, whose runs had their own cutoff and k-meshes, with no correction. The electrons' responses are plain r²SCAN's. The spectrum is of independent electrons on a finer mesh, with the empty bands raised by HSE06's shift. Tauc's line is fitted where α is 30,000 to 200,000 per cm, and no gap is given where it ends well below the cells' lowest transitions. The index is at 633 nm, from ε∞ in a finite field, with that spectrum's dispersion.", "check_against_measurements": {"summary": "Against measurements on dense films and bulk glasses of oxides and oxynitrides, this method's mean error, and its root-mean-square error in a change, were: density 1% low and 5% (45 cases); Young's modulus 18% low and 21% (29 cases); index 1% high and 3% (34 cases); dielectric constant κ 3% low and 37% (76 cases); Tauc gap 13% low and 23% (31 cases, and 1 with no value). Over amorphous materials of all sorts, they were 1% high and 2% for 50 bond lengths, and 1% high and 13% for 53 coordination numbers. No formation energy or thermal conductivity was compared.", "properties": {"density": {"bar": "met", "least_change_taken_as_resolved": "12%"}, "Young's modulus": {"bar": "missed, with an error in a change of 21% (23% among films), against a bar of 11% and 64% for predicting no change", "least_change_taken_as_resolved": "26%"}, "refractive index": {"bar": "missed, with an error in a change of 4.1% among films, against a bar of 3.5% and 19% for predicting no change", "least_change_taken_as_resolved": "7%"}, "dielectric constant κ": {"bar": "missed, with an error in a change of 37% (45% among films), against a bar of 15% and 90% for predicting no change", "least_change_taken_as_resolved": "57%"}, "Tauc gap": {"bar": "missed, with an error in a change of 23%, against a bar of 9% and 39% for predicting no change", "least_change_taken_as_resolved": "26%"}, "mean bond length": {"bar": "missed, with an error in a change of 2.7% among films, against a bar of 2% and 22% for predicting no change", "least_change_taken_as_resolved": "4%"}, "mean coordination number": {"bar": "missed, with an error in a change of 13% (15% among films), against a bar of 10% and 69% for predicting no change", "least_change_taken_as_resolved": "17%"}}}, "atoms_in_the_cell": {"Bi": 3, "Ge": 4, "O": 70, "Ta": 23}, "density_g_per_cm3": 7.282, "youngs_modulus_gpa": 77.021, "mean_coordination": 5.467, "mean_bond_length_angstrom": 1.972, "formation_energy_ev_per_atom": -2.744, "static_dielectric_constant": 16.698, "refractive_index": 2.096, "tauc_gap_ev": 4.447, "bulk_modulus_gpa": 56.787, "shear_modulus_gpa": 30.229, "electronic_dielectric_constant": 4.207, "hse06_gap_between_levels_at_gamma_ev": 4.581, "failures": [], "structure_from_the_learned_potential": {"cubic_cell_side_angstrom": 11.279, "positions_angstrom": {"Bi": [[1.496, 6.571, 1.892], [4.857, 6.701, 3.386], [10.383, 4.771, 10.957]], "Ge": [[9.424, 2.465, 8.729], [5.394, 5.765, 6.969], [11.095, 8.729, 10.992], [2.936, 8.123, 6.495]], "O": [[9.212, 3.742, 7.56], [3.298, 7.593, 1.215], [5.766, 6.597, 1.323], [8.873, 0.338, 3.695], [2.931, 5.752, 3.591], [2.975, 6.309, 9.686], [0.7, 10.7, 7.554], [3.445, 6.459, 6.753], [1.513, 9.444, 11.032], [3.036, 3.416, 5.755], [2.464, 8.74, 8.044], [6.106, 10.301, 4.069], [4.372, 0.613, 6.049], [1.137, 3.884, 2.435], [9.76, 10.301, 6.007], [10.413, 1.936, 2.218], [4.373, 4.486, 7.8], [7.025, 9.332, 9.957], [6.208, 4.81, 3.028], [8.16, 3.567, 1.608], [11.104, 9.259, 9.294], [8.372, 6.35, 1.802], [1.629, 1.956, 3.912], [1.709, 3.922, 9.199], [5.575, 9.977, 7.998], [6.634, 1.22, 2.655], [4.41, 1.189, 1.587], [8.486, 0.832, 0.821], [3.796, 3.341, 2.922], [4.687, 8.167, 10.183], [3.788, 10.12, 2.98], [5.596, 7.282, 7.744], [7.866, 6.851, 8.653], [1.156, 0.651, 9.802], [1.485, 7.902, 5.503], [9.671, 9.418, 0.489], [1.286, 8.632, 2.45], [9.787, 1.158, 7.658], [5.346, 5.64, 5.214], [5.592, 2.159, 8.198], [4.242, 10.169, 0.561], [6.198, 0.401, 10.444], [5.732, 3.01, 5.541], [8.162, 3.049, 4.164], [10.25, 5.663, 9.088], [9.882, 6.553, 6.421], [1.522, 0.093, 1.774], [7.145, 0.171, 6.046], [6.762, 10.082, 1.261], [2.909, 1.914, 8.006], [11.259, 7.095, 0.187], [5.896, 3.264, 0.437], [0.812, 4.763, 5.006], [10.567, 2.857, 9.971], [4.054, 2.355, 10.326], [10.8, 6.783, 3.788], [8.104, 5.92, 4.567], [7.09, 5.023, 6.824], [4.146, 9.012, 5.656], [9.14, 11.069, 9.642], [8.47, 8.759, 3.767], [7.03, 8.934, 6.151], [2.102, 2.439, 0.542], [5.851, 5.446, 10.504], [8.851, 9.118, 7.983], [7.87, 2.486, 9.601], [3.491, 10.777, 9.374], [8.315, 5.061, 10.8], [1.037, 5.983, 7.391], [3.588, 4.874, 0.648]], "Ta": [[8.402, 1.908, 2.505], [4.353, 2.377, 6.706], [0.33, 6.41, 5.638], [2.518, 9.773, 1.65], [4.423, 6.464, 11.144], [8.942, 5.611, 7.772], [8.267, 10.39, 4.899], [8.967, 7.011, 3.41], [1.686, 10.144, 9.072], [5.523, 10.359, 6.032], [5.043, 9.973, 10.115], [6.914, 4.288, 4.762], [5.484, 10.982, 2.302], [4.002, 2.967, 1.088], [7.053, 5.033, 0.88], [2.304, 3.861, 4.033], [0.953, 1.929, 2.185], [7.075, 8.517, 8.09], [8.234, 10.532, 11.18], [2.223, 2.172, 9.706], [10.079, 10.572, 7.918], [2.59, 5.33, 8.229], [6.088, 2.188, 9.983]]}}, "structure_relaxed_by_dft": {"cubic_cell_side_angstrom": 11.223, "positions_angstrom": {"Bi": [[1.508, 6.439, 1.888], [4.833, 6.728, 3.32], [10.349, 4.69, 10.917]], "Ge": [[9.381, 2.39, 8.693], [5.346, 5.753, 6.905], [11.054, 8.615, 10.916], [2.924, 8.068, 6.452]], "O": [[9.111, 3.711, 7.583], [3.313, 7.55, 1.222], [5.784, 6.602, 1.237], [8.838, 0.378, 3.691], [2.891, 5.775, 3.613], [2.987, 6.287, 9.592], [0.736, 10.618, 7.512], [3.426, 6.393, 6.685], [1.525, 9.342, 10.982], [2.977, 3.476, 5.825], [2.539, 8.69, 8.024], [6.077, 10.272, 4.039], [4.32, 0.619, 6.02], [1.128, 3.89, 2.46], [9.74, 10.197, 5.943], [10.363, 1.966, 2.227], [4.388, 4.448, 7.771], [7.013, 9.329, 9.891], [6.191, 4.832, 2.959], [8.15, 3.576, 1.558], [11.07, 9.159, 9.223], [8.379, 6.328, 1.675], [1.646, 1.954, 3.944], [1.668, 3.948, 9.245], [5.544, 9.95, 7.959], [6.595, 1.226, 2.588], [4.313, 1.197, 1.653], [8.499, 0.814, 0.831], [3.804, 3.394, 2.971], [4.705, 8.15, 10.136], [3.761, 10.03, 2.994], [5.545, 7.272, 7.689], [7.777, 6.804, 8.676], [1.141, 0.605, 9.791], [1.445, 7.911, 5.495], [9.655, 9.321, 0.508], [1.257, 8.534, 2.436], [9.726, 1.116, 7.567], [5.31, 5.643, 5.14], [5.553, 2.128, 8.17], [4.206, 10.135, 0.578], [6.152, 0.437, 10.452], [5.671, 3.027, 5.497], [8.135, 3.068, 4.131], [10.258, 5.647, 9.052], [9.789, 6.51, 6.406], [1.487, 0.071, 1.787], [7.117, 0.18, 6.028], [6.728, 10.023, 1.237], [2.862, 1.944, 7.995], [11.21, 6.977, 0.167], [5.844, 3.247, 0.499], [0.772, 4.748, 5.001], [10.584, 2.761, 9.899], [4.008, 2.367, 10.313], [10.76, 6.757, 3.738], [8.066, 5.939, 4.468], [7.061, 5.041, 6.739], [4.149, 8.93, 5.592], [9.134, 10.989, 9.586], [8.407, 8.745, 3.683], [6.997, 8.892, 6.109], [2.062, 2.444, 0.58], [5.774, 5.338, 10.41], [8.835, 9.011, 7.935], [7.845, 2.407, 9.594], [3.498, 10.773, 9.335], [8.267, 4.967, 10.628], [1.033, 5.977, 7.354], [3.511, 4.889, 0.682]], "Ta": [[8.361, 1.918, 2.496], [4.328, 2.39, 6.696], [0.285, 6.41, 5.61], [2.486, 9.681, 1.662], [4.39, 6.45, 11.052], [8.886, 5.585, 7.801], [8.222, 10.339, 4.864], [8.939, 7.012, 3.301], [1.709, 10.075, 9.044], [5.483, 10.319, 5.998], [5.045, 9.971, 10.076], [6.878, 4.31, 4.715], [5.428, 10.923, 2.275], [3.961, 2.99, 1.135], [7.038, 5.024, 0.821], [2.272, 3.855, 4.069], [0.957, 1.9, 2.208], [7.039, 8.477, 8.052], [8.234, 10.463, 11.141], [2.16, 2.168, 9.696], [10.054, 10.48, 7.851], [2.568, 5.259, 8.163], [6.043, 2.222, 9.964]]}}, "run_times": ["melt and quench on the learned potential PET-MAD-S 1.6 (with VASP's single points, to correct its pressure), 6 runs (100 atoms): 6,900 to 13,966 s each on 4 vCPUs (AMD EPYC).", "r²SCAN+rVV10 relaxation in VASP, 6 runs (100 atoms): 484 to 2,415 s each on 16 vCPUs (AMD EPYC, Intel Xeon).", "r²SCAN response to a field in VASP, 4 runs (100 atoms): 1,227 to 3,247 s each on 16 vCPUs (AMD EPYC, Intel Xeon).", "r²SCAN response to a field in VASP (again, by damped steps, as the Born charges had missed their sum rule), 4 runs (100 atoms): 2,726 to 4,294 s each on 16 vCPUs (AMD EPYC, Intel Xeon).", "r²SCAN+rVV10 force constants in VASP, 4 runs (100 atoms): 1,037 to 1,305 s each on 16 vCPUs (AMD EPYC, Intel Xeon).", "r²SCAN+rVV10 elastic constants in VASP, 6 runs (100 atoms): 1,470 to 1,973 s each on 16 vCPUs (AMD EPYC, Intel Xeon).", "HSE06 levels in VASP, 4 runs (100 atoms): 223 to 503 s each on 16 vCPUs (AMD EPYC).", "r²SCAN optical spectrum in VASP, 4 runs (100 atoms): 553 to 1,325 s each on 16 vCPUs (AMD EPYC, Intel Xeon)."]}